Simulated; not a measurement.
{"formula": "Sr2MnAlSe5", "space_group": "Cmc2_1", "property": "magnetic moments under pressure", "method": {"name": "r²SCAN+rVV10, from cells of slightly less and more volume with the shape and atoms relaxed, at 0 K", "program": "dft", "known_error": "In our tests of r²SCAN on three strongly magnetic metals, the net moment's fall with pressure was within 12% of the measured one in two of them, but three times too small in YFe₂, and in 29 crystals whose d ln m/d ln V was 1 or more, another meta-GGA found no magnetic order in half, and typically differed by a factor of two in the rest."}, "notes": ["The remaining notes are on the crystal's structure and ground state.", "Without a U, r²SCAN+rVV10 can turn an insulating sulfide or selenide with moments into a metal, as r²SCAN did GaV₄S₈ in our tests, though most such metals had no gap in HSE06 either.", "r²SCAN+rVV10 can give a metal moments that are too large, or that the real one lacks, and can choose the wrong order."], "caution": "Some of these results are doubtful; see the notes after them.", "values": {"log_moment_slope_with_log_volume": 0.31, "hydrostatic_bulk_modulus_GPa": 45.7}, "structure": {"cell": {"a": 3.993, "b": 17.791, "c": 12.639}, "sites": [["Sr", "4a", 0, 0.1164, 0], ["Sr", "4a", 0, 0.131, 0.3652], ["Mn", "4a", 0, 0.2106, 0.6536], ["Al", "4a", 0, 0.4349, 0.2463], ["Se", "4a", 0, 0.0543, 0.6377], ["Se", "4a", 0, 0.2872, 0.0204], ["Se", "4a", 0, 0.306, 0.3006], ["Se", "4a", 0, 0.3518, 0.6779], ["Se", "4a", 0, 0.5009, 0.405]], "relaxed_in": "r²SCAN+rVV10", "starting_structure": "a calculated one from the Alexandria database"}, "ground_state": {"method": "r²SCAN+rVV10", "program": "dft", "energy_above_hull_meV_per_atom": 59, "magnetic_order": "ferromagnetic"}, "notes_on_the_results": {"notes": ["With 2% less and more volume (steps of 0.02 in ln V), and the shape and atoms relaxed, in the same magnetic order, the pressure changes by +0.96 and −0.86 GPa, which is a bulk modulus of 45.7 GPa. Each 1% of volume changes a by 0.23%, b by 0.36% and c by 0.41%.", "The integral of the spin density's size, which is 0.53 μB per atom, changes by −0.59% when squeezed and by +0.66% when stretched, so d ln m/d ln V is 0.31. The net moment doesn't change.", "Its elastic constants didn't settle whether the structure is mechanically stable, and these results are for it with its symmetry kept."]}, "run_times": {"this_property": ["r²SCAN+rVV10 relaxation in a fixed cell, 8 runs (18 atoms, 240 k-points, spin-polarised): from 93 s (4 steps) to 7.8 min (8 steps) on 16 vCPUs, summing to 30 min."]}}